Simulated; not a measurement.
{"formula": "Ni6RhZn2", "space_group": "C2/m", "property": "orbital make-up of the electronic states", "method": {"name": "r²SCAN, with Löwdin's projections of the states", "program": "our DFT code", "known_error": "In our tests on 61 crystals, our DFT code and VASP agreed within 0.05 eV on a centre and 1 point on a share nine times in ten, but another choice of orbitals often changes a share by 10 to 60% of itself, and typically moves a centre by 0.1 eV, or by 0.3 for an early metal's d and 0.7 for a metal's p."}, "notes": ["Our DFT code projects the states on free atoms' orbitals, made orthogonal by Löwdin's method, and our own script averages over energy, so counts and shares are approximate.", "A shell's centre is the mean energy of the middle 80% of its filled states, over all its element's atoms, and its marks are the means around their 10% and 90% points. Its count includes its share of the bonds, so a formally empty shell has one too.", "In our tests against measurement (in arXiv:1505.05245 and arXiv:2007.11150), r²SCAN put the d states of Zn and Cd 1.6 to 3.2 eV too high.", "Energies are from the Fermi level, and states are counted down to −12 eV, or −17 for Zn 3d. A shell may have gaps between its marks, so its centre is a mean and needn't be a level. Weight in a distant band can pull a mark far out, and the centre too.", "Densities of states are of both spins, and are converged to about 5%, except beside narrow peaks and in dips. Those at the Fermi level are averaged over about 0.1 eV, so beside a steep edge they take in its tail.", "The rest of the states lies in shells that aren't named, such as most elements' outer s, or in no orbital, as between the atoms. Most metals' empty p shells aren't projected on, so their neighbours' counts and shares take in part of that weight.", "The remaining notes are on the crystal's structure and ground state.", "r²SCAN can give a metal moments that are too large, or that the real one lacks, and can choose the wrong order."], "values": {"filled_shells": {"Ni 3d": {"electrons_per_atom": 8.9, "centre_eV": -2.02, "lower_mark_eV": -3.8, "upper_mark_eV": -0.6}, "Rh 4d": {"electrons_per_atom": 8.6, "centre_eV": -2.81, "lower_mark_eV": -5.2, "upper_mark_eV": -0.6}, "Zn 3d": {"electrons_per_atom": 10.0, "centre_eV": -7.36, "lower_mark_eV": -7.6, "upper_mark_eV": -6.6}}, "states_at_the_fermi_level_per_eV_per_atom": 0.86, "mean_states_per_eV_per_atom_in_ranges_from_the_fermi_level": {"−1.5 to 0 eV": 1.75, "−0.3 to 0 eV": 0.93, "0 to 0.3 eV": 0.83, "0 to 1.5 eV": 0.53}, "shares_at_the_fermi_level_percent": {"Ni 3d": 73, "Rh 4d": 13, "the rest": 13}, "states_at_the_fermi_level_per_eV_per_atom_of_its_element": {"Ni 3d": 0.94, "Rh 4d": 1.03, "Zn 3d": 0.019}}, "structure": {"cell": {"a": 7.993, "b": 3.561, "c": 7.616, "beta": 108.68}, "sites": [["Ni", "4i", 0.0018, 0, 0.3407], ["Ni", "4i", 0.3348, 0, 0.1166], ["Ni", "4i", 0.3372, 0, 0.4463], ["Rh", "2a", 0, 0, 0], ["Zn", "4i", 0.3281, 0, 0.7703]], "relaxed_in": "r²SCAN", "starting_structure": "a calculated one from the Alexandria database"}, "ground_state": {"method": "r²SCAN", "program": "our DFT code", "energy_above_hull_meV_per_atom": 72, "magnetic_order": "ferromagnetic"}, "notes_on_the_results": {"notes": ["Within 1.5 eV of the Fermi level the density of states, per eV and atom and averaged over about 0.1 eV, is highest (2.50) at −1.00 eV. Within 1.5 eV of the Fermi level it is lowest (0.29) at the upper end of that range."]}, "run_times": {"this_property": ["Our DFT code, r²SCAN single point with density of states (9 atoms, 11×11×11 k-mesh, 21×21×21 k-mesh for the density of states, spin-polarised): 5.0 min on 16 vCPUs (AMD EPYC)."]}}